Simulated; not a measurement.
{"formula": "Os2Si3", "space_group": "Pbcn", "property": "relaxed structure and ground state", "method": {"name": "r²SCAN-L", "program": "VASP 6.6.1", "in_general": "The crystal is relaxed with density functional theory in VASP, a plane-wave PAW code, using r²SCAN-L, a meta-GGA functional that takes the density's Laplacian in place of the orbitals' kinetic energy, with spin. DFT starts from a learned potential's guess (PET-MAD or PET-OMat) where that lies near the starting structure, and from the starting structure too where the guess goes far. A few collinear magnetic orders are tried wherever a moment survives, and the relaxation keeps the starting symmetry unless such an order lowers it. All this is at 0 K, for perfectly ordered crystals, without zero-point energy, spin–orbit coupling, a Hubbard U or long-range dispersion forces. VASP gives the energies, forces and stresses, and our own optimiser moves the atoms and the cell, with the stress corrected for the finite cutoff. With moments it converges badly in VASP at these settings. In our tests on 16 small magnets a tenth of its runs failed, and only four crystals had a result after four or more hours on 16 CPUs. Four elements that it doesn't take here converged in it to energies that seem too low by over 0.1 eV per atom, and a compound could do the same.", "caveats": ["In our tests this functional took one or more elements, which it isn't run on, to energies that seem too low by over 0.1 eV per atom. A compound could do the same."]}, "structure": {"cell": {"a": 11.242, "b": 8.993, "c": 5.618}, "sites": [["Os", "4c", 0, 0.0366, 0.25], ["Os", "4c", 0, 0.5769, 0.25], ["Os", "8d", 0.2445, 0.1869, 0.239], ["Si", "8d", 0.0743, 0.2047, 0.9436], ["Si", "8d", 0.1322, 0.3963, 0.3982], ["Si", "8d", 0.1809, 0.0641, 0.5918]], "relaxed_in": "r²SCAN-L", "starting_structure": "a calculated one from the Materials Project", "before_relaxation": {"space_group": "Pbcn", "cell": {"a": 11.195, "b": 8.966, "c": 5.598}, "sites": [["Os", "4c", 0, 0.0371, 0.25], ["Os", "4c", 0, 0.577, 0.25], ["Os", "8d", 0.2448, 0.1872, 0.2374], ["Si", "8d", 0.0745, 0.2043, 0.9418], ["Si", "8d", 0.1312, 0.3951, 0.397], ["Si", "8d", 0.1809, 0.0633, 0.5894]]}}, "values": {"volume_Å3_per_atom": 14.2, "density_g_per_cm3": 10.87, "formation_energy_eV_per_atom": -0.335, "band_gap_eV": 0.86, "least_direct_gap_eV": 0.86, "magnetic_order": "none"}, "notes_on_the_results": {"notes": ["Relaxed Os₂Si₃: space group Pbcn, 40 atoms in the primitive cell, 14.20 Å³ per atom, 10.87 g/cm³", "Neighbours: Os1 has 8 Si at 2.40 to 2.81 Å and 4 Os (2 at 2.88 and 2 at 3.06 Å). Os2 has 6 Si (2 at 2.35, 2 at 2.39 and 2 at 2.48 Å) and 4 Os (2 at 3.04 and 2 at 3.13 Å). Os3 has 8 Si (7 at 2.38 to 2.54 and 1 at 3.09 Å) and 4 Os (2 at 3.03, 1 at 3.04 and 1 at 3.06 Å). Si1 has 5 Os at 2.39 to 2.57 Å and 3 Si (1 at 2.63, 1 at 2.74 and 1 at 2.82 Å). Si2 has 5 Os (4 at 2.35 to 2.48 and 1 at 3.09 Å) and 3 Si (1 at 2.74, 1 at 2.81 and 1 at 3.02 Å). Si3 has 5 Os at 2.38 to 2.81 Å and 4 Si at 2.63 to 2.82 Å.", "Formation energy: −0.335 eV per atom, from hcp Os (space group P6_3/mmc) and Si (space group Fd-3m).", "Magnetism: no moments survive from a start with parallel spins.", "Band gap (r²SCAN-L): 0.86 eV, direct, at Γ. The valence bands are as high at a point near k = (0, 0, 0.4), to within 0.01 eV. Here k is in the reciprocal axes of the conventional cell."]}, "run_times": {"this_calculation": ["The learned potential PET-MAD, first guess at the structure, which DFT may not use (40 atoms): 28 s on 4 vCPUs (AMD EPYC).", "VASP, r²SCAN-L single point, 3 runs (40 atoms): from 9.7 min (8 k-points, spin-polarised, light settings) to 19 min (54 k-points) on 16 vCPUs (AMD EPYC), summing to 47 min.", "The learned potential PET-OMat, finite-difference Hessian to precondition DFT's relaxation (40 atoms): 9 s on 4 vCPUs (Intel Xeon).", "VASP, r²SCAN-L relaxation (40 atoms, 24 k-points, 5 steps): 40 min on 16 vCPUs (AMD EPYC).", "VASP, r²SCAN-L single point with band energies (40 atoms, 54 k-points, bands at 90 k-points): 97 min on 16 vCPUs (AMD EPYC).", "Together these used 49 vCPU-hours."]}}